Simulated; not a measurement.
{"formula": "Y7ScO12", "space_group": "C2/c", "property": "Seebeck coefficient against doping and temperature", "of": {"carriers": "electrons"}, "method": {"name": "Boltzmann equation at a constant relaxation time, on HSE06's bands with spin–orbit coupling, as our own script fitted them to its levels and r²SCAN's", "program": "The DFT code and BoltzTraP2 26.3.1"}, "notes": ["BoltzTraP2 interpolated the bands from 185 k-points that symmetry leaves distinct, and misses further points near the edges by about 2 meV.", "Each mass is that of one parabolic band with as many electrons and the same conductivity or Seebeck coefficient.", "The values without an axis are for grains of all orientations side by side. In so low a symmetry the axes are the conductivity's principal ones, which are found anew at each doping and temperature.", "While one sign of carrier conducts, the coefficient depends on how the relaxation time changes with energy, and not on its length. The second set of values has scattering in proportion to the density of states, which in doped crystals missed measurements by more, nearly always falling short, and sometimes had the wrong sign.", "The highest power factor is sought among the dopings of 10¹⁷ to 10²¹ per cm³ that give the coefficient the carriers' own sign, and leave the Fermi level within 0.5 eV of the gap.", "Doping only moves the Fermi level in the static crystal's bands, which is crude at 10²¹ per cm³. Phonon drag and polarons are left out, and whether the crystal can be so doped or so heated isn't calculated.", "The remaining notes are on the crystal's structure and ground state.", "The gap in r²SCAN is typically 20 to 30% too narrow, by our tests."], "caution": "Some of these results are doubtful; see the notes after them.", "values": {"net_doping_per_cm3": [1e+18, 1e+19, 1e+20, 1e+21], "seebeck_coefficient_microvolt_per_K": {"300 K": [-424, -232, -80, -18], "600 K": [-516, -320, -142, -30], "900 K": [-571, -374, -188, -46]}, "seebeck_coefficient_with_scattering_by_density_of_states_microvolt_per_K": {"300 K": [-372, -184, -48, 5], "600 K": [-461, -266, -94, 11], "900 K": [-513, -316, -132, 7]}, "seebeck_coefficient_by_axis_microvolt_per_K": {"best conducting": {"300 K": [-424, -232, -80, -19], "600 K": [-516, -320, -141, -32], "900 K": [-570, -372, -185, -48]}, "second": {"300 K": [-424, -232, -80, -16], "600 K": [-516, -320, -143, -31], "900 K": [-572, -375, -189, -49]}, "third": {"300 K": [-424, -232, -80, -18], "600 K": [-516, -320, -142, -28], "900 K": [-572, -374, -188, -42]}}, "conductivity_over_relaxation_time_1e18_per_ohm_m_s": {"300 K": [0.046, 0.46, 4.2, 29], "600 K": [0.043, 0.43, 4.0, 26], "900 K": [0.039, 0.39, 3.7, 23]}, "conductivity_over_relaxation_time_by_axis_1e18_per_ohm_m_s": {"best conducting": {"300 K": [0.048, 0.47, 4.4, 30], "600 K": [0.044, 0.44, 4.1, 27], "900 K": [0.04, 0.4, 3.8, 24]}, "second": {"300 K": [0.046, 0.46, 4.3, 28], "600 K": [0.043, 0.43, 4.0, 26], "900 K": [0.04, 0.39, 3.7, 22]}, "third": {"300 K": [0.044, 0.44, 4.1, 27], "600 K": [0.041, 0.41, 3.8, 25], "900 K": [0.038, 0.37, 3.5, 22]}}, "fermi_level_above_the_conduction_band_bottom_eV": {"300 K": [-0.06, 0.0, 0.12, 0.48], "600 K": [-0.18, -0.06, 0.1, 0.46], "900 K": [-0.33, -0.14, 0.07, 0.42]}, "conductivity_mass_in_electron_masses": {"300 K": [0.61, 0.62, 0.66, 0.99], "600 K": [0.66, 0.66, 0.7, 1.1], "900 K": [0.72, 0.72, 0.77, 1.2]}, "seebeck_mass_in_electron_masses": {"300 K": [0.58, 0.59, 0.6, 0.59], "600 K": [0.6, 0.6, 0.61, 0.51], "900 K": [0.61, 0.61, 0.62, 0.52]}, "highest_power_factor_over_relaxation_time_1e10_W_per_m_K2_s": {"300 K": 3.1, "600 K": 8.1, "900 K": 13}, "doping_at_that_power_factor_per_cm3": {"300 K": 4e+19, "600 K": 1e+20, "900 K": 2e+20}, "seebeck_coefficient_at_that_power_factor_microvolt_per_K": {"300 K": -137, "600 K": -140, "900 K": -152}, "gap_of_these_bands_eV": 5.53}, "structure": {"cell": {"a": 14.833, "b": 10.518, "c": 10.51, "beta": 134.84}, "sites": [["Y", "4a", 0, 0, 0], ["Y", "4e", 0, 0.2203, 0.25], ["Y", "4e", 0, 0.7117, 0.25], ["Y", "8f", 0.216, 0.2514, 0.7176], ["Y", "8f", 0.2461, 0.4981, 0.5302], ["Sc", "4b", 0, 0.5, 0], ["O", "8f", 0.0903, 0.3738, 0.4571], ["O", "8f", 0.1003, 0.1314, 0.7436], ["O", "8f", 0.1262, 0.364, 0.0338], ["O", "8f", 0.1314, 0.1403, 0.2296], ["O", "8f", 0.1356, 0.41, 0.7628], ["O", "8f", 0.1408, 0.1008, 0.5104]], "relaxed_in": "r²SCAN", "starting_structure": "an ordered model of a disordered alloy, made by putting other elements into a structure from the Materials Project or the Crystallography Open Database and relaxing it with the learned potential PET-OMat"}, "ground_state": {"method": "r²SCAN", "program": "dft", "energy_above_hull_meV_per_atom": 14, "magnetic_order": "none"}, "notes_on_the_results": {"notes": ["The bands are r²SCAN's, corrected by a fit to HSE06's own levels at 36 k-points. Near the edges the fit misses a point that is left out of it by about 3 meV, on average.", "The bands have a gap of 5.53 eV, against a gap of 4.53 eV in r²SCAN with spin–orbit coupling.", "Within 0.3 eV of their bottom, the conduction bands have minima at Γ (one valley)."], "on_the_method": {"known_error": "In our only tests with gaps over 1 eV in r²SCAN, on three oxides and TiCoSb, whose gaps reach 2.2 eV, it fell short of all 14 measured coefficients, typically by a third."}}, "run_times": {"this_property": ["r²SCAN+SOC single point with band energies, 7 runs (40 atoms, 24 k-points): from 31 s (bands at 7 k-points) to 1.9 min (bands at 47 k-points) on 16 vCPUs (AMD EPYC), summing to 8.5 min.", "Gaussian-process model of a hybrid's correction to the bands, 3 runs: 1 to 2 s each on 4 vCPUs (AMD EPYC), summing to 4 s.", "HSE06+SOC single point with band energies, 5 runs (40 atoms, 2×2×2 k-mesh, bands at 6 k-points, light settings): 2.6 to 3.5 min each on 32 vCPUs (AMD EPYC), summing to 16 min.", "BoltzTraP2, band interpolation and Boltzmann transport (40 atoms, 39 bands, 185 irreducible k-points): 7 s on 4 vCPUs (AMD EPYC).", "BoltzTraP2, band interpolation and search for valleys (40 atoms, 39 bands, 185 irreducible k-points): 2 s on 4 vCPUs (AMD EPYC).", "Together these used 11 vCPU-hours."]}}